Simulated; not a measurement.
{"formula": "TlCuSc2S4", "space_group": "Cmcm", "property": "electric field gradients and quadrupole couplings", "method": {"name": "r²SCAN", "program": "dft", "known_error": "In our tests on 74 crystals, 83 quadrupole couplings of various elements lay typically 10% from the measured ones, and within 25% four times in five, though small ones can be far off."}, "notes": ["The gradients are for atoms at rest. Vzz is the tensor's principal value of largest size. A coupling is the size of eQVzz/h, for the isotope's tabulated quadrupole moment Q (Stone, IAEA, INDC(NDS)-0833, 2021). A site's number counts its element's sites in the structure's order.", "Spin–orbit coupling is left out, which can move the gradients at and beside Tl. In our tests it moved some heavy elements' by next to nothing, and Bi's in Bi₂Se₃ by over half.", "We haven't compared a gradient at Tl with measurement, so the known error doesn't cover it.", "The remaining notes are on the crystal's structure and ground state.", "r²SCAN puts Cu's and Ag's filled d levels too high, so such a compound's gap is typically 0.6 to 1.1 eV too narrow, and can close."], "values": {"sites": {"Tl": {"Vzz_1e21_V_per_m2": 7.21, "asymmetry": 0.55}, "Cu": {"Vzz_1e21_V_per_m2": -2.43, "asymmetry": 0.74, "Vzz_axis": "along a", "isotope": "63Cu", "quadrupole_coupling_size_MHz": 12.9, "highest_NQR_line_MHz": 7.01}, "Sc": {"Vzz_1e21_V_per_m2": 0.63, "asymmetry": 0.73, "isotope": "45Sc", "quadrupole_coupling_size_MHz": 3.37, "highest_NQR_line_MHz": 0.682}, "S1": {"Vzz_1e21_V_per_m2": -2.93, "asymmetry": 0.5, "isotope": "33S", "quadrupole_coupling_size_MHz": 4.92, "highest_NQR_line_MHz": 2.56}, "S2": {"Vzz_1e21_V_per_m2": 2.82, "asymmetry": 0.63, "isotope": "33S", "quadrupole_coupling_size_MHz": 4.73, "highest_NQR_line_MHz": 2.51}, "S3": {"Vzz_1e21_V_per_m2": 2.64, "asymmetry": 0.4, "isotope": "33S", "quadrupole_coupling_size_MHz": 4.42, "highest_NQR_line_MHz": 2.27}}}, "structure": {"cell": {"a": 3.776, "b": 13.07, "c": 13.286}, "sites": [["Tl", "4c", 0, 0.1105, 0.25], ["Cu", "4c", 0, 0.8305, 0.25], ["Sc", "8f", 0, 0.3675, 0.0638], ["S", "4a", 0, 0, 0], ["S", "4c", 0, 0.4289, 0.25], ["S", "8f", 0, 0.2589, 0.6032]], "relaxed_in": "r²SCAN", "starting_structure": "a calculated one from the Alexandria database"}, "ground_state": {"method": "r²SCAN", "program": "dft", "energy_above_hull_meV_per_atom": 24, "magnetic_order": "none"}, "notes_on_the_results": {"notes": ["By Löwdin's projections, Cu's d orbitals hold 9.74 electrons, and dxy + dx²−y² − (dxz + dyz)/2 − dz² is −0.02, with z along the axis of Vzz. These counts move charge from anions to cations, so they compare only between sites with like neighbours, and to about 0.03 electron. A positive imbalance makes Vzz more positive, but uneven p orbitals, which aren't counted, often outweigh it."]}, "run_times": {"this_property": ["r²SCAN single point with electric field gradients (16 atoms, 180 k-points): 48 s on 4 vCPUs (Intel Xeon).", "r²SCAN single point (16 atoms, 180 k-points): 53 s on 4 vCPUs (Intel Xeon).", "Together these used 6.7 vCPU-minutes."]}}